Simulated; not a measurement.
{"formula": "MgSeO4", "space_group": "Pnma", "property": "point defect", "of": {"defect": "Cu on Mg's site"}, "method": {"name": "r²SCAN supercell at one k-point, searched from several starting structures in PBEsol, relaxed in VASP, given its energies by single points in our DFT code, corrected for its size, and set against HSE06's band edges", "program": "VASP 6.6.1 for the supercells' structures, with our DFT code for their energies, our DFT code for the band edges and the permittivity, and pydefect 0.10.1 for the correction", "known_error": "Twenty-nine levels of Ti to Cu, nearly all in tetrahedral semiconductors, were 0.2 eV from measured ones on average, but both in gaps of over 3.5 eV were 0.8 too high; formation energies were 0.5 eV off for Schottky and Frenkel pairs, nearly all in halides, and a like calculation of neutral oxygen vacancies was 0.8 eV off. All those tests but the oxygen vacancies' had VASP's energies for the supercells, and not our DFT code's. The cells weren't relaxed again in our DFT code, which would usually change the energies only slightly. A capture's relaxation and emission peak are more sensitive to that."}, "notes": ["Charges from +1 to −3 were calculated, in a supercell of 96 atoms whose images lie 11.3 Å apart. There, at one mean-value k-point, away from Γ, VASP relaxed 18 defect structures with PBEsol, and then, with r²SCAN, the best at each charge that the defect held. A relaxation stops, often at its first step in the second functional, once it is predicted to gain under 4 meV more in the first or 8 meV in the second, and that gain is counted. One that runs out of steps may have up to 50 meV left. The size correction (after Kumagai and Oba) uses a static permittivity of 7.2 to 8.5 by axis.", "Where Cu has a partly filled d or f shell, its levels are less sure, since r²SCAN misplaces such a shell.", "The remaining notes are on the crystal's structure and ground state.", "The gap in r²SCAN is typically 20 to 30% too narrow, by our tests."], "caution": "Some of these results are doubtful; see the notes after them.", "structure": {"cell": {"a": 9.035, "b": 6.712, "c": 4.918}, "sites": [["Mg", "4a", 0, 0, 0], ["Se", "4c", 0.1808, 0.25, 0.4756], ["O", "4c", 0.1219, 0.25, 0.7941], ["O", "4c", 0.3644, 0.25, 0.4444], ["O", "8d", 0.1247, 0.0467, 0.3281]], "relaxed_in": "r²SCAN", "starting_structure": "a calculated one from the Materials Project"}, "values": {"host_band_gap_eV": 5.63, "stable_charges": [1, 0, -1], "further_charges_may_be_stable": true, "transition_levels": [{"charges": "+1/0", "above_valence_band_eV": 1.23, "below_conduction_band_eV": 4.39}, {"charges": "0/-1", "above_valence_band_eV": 4.24, "below_conduction_band_eV": 1.38}], "formation_energy_with_fermi_level_at_valence_band_top_eV": {"+1": -0.99, "0": 0.24, "-1": 4.48}, "formation_energy_with_fermi_level_in_mid_gap_eV": 0.24, "growth_for_these_energies": {"chemical_potentials_from_elements_at_0_K_eV": {"Cu": -1.13, "Mg": -6.14}, "in_equilibrium_with": ["solid MgSeO₃ (structure by analogy)", "solid CuSeO₃ from the Materials Project"]}, "unpaired_electrons": {"+1": 2, "0": 1, "-1": 0}, "capture_of_a_carrier": {"charge_before": -1, "captures": "hole", "zero_phonon_line_eV": 4.24, "relaxation_energy_eV": 0.71, "mean_phonon_energy_meV": 75, "huang_rhys_factor": 9.5, "classical_barrier_to_nonradiative_capture_eV": 4.38, "emission_peak_if_radiative_eV": 3.53, "emission_width_at_300_K_eV": 0.57}}, "ground_state": {"method": "r²SCAN", "program": "our DFT code", "energy_above_hull_meV_per_atom": 0, "magnetic_order": "none"}, "notes_on_the_results": {"notes": ["Aligned by the mean electrostatic potential, HSE06's valence-band top lies 0.87 eV below r²SCAN's, and its conduction-band bottom 0.48 eV above r²SCAN's, whose gap is 4.27 eV with the supercell's settings. Unless it is said below, a deep level stays put while those edges move, so its depth changes by that edge's shift.", "The formation energies and levels are from single points in our DFT code with r²SCAN, at the same k-point, on the structures that VASP relaxed: the perfect cell's and the defect's at charges of +1, 0, −1, −2 and −3. The elements' energies are our DFT code's too, as the chemical potentials are. The structures, the spins, the orbitals that decide which states count and the relaxation that follows a capture are VASP's. So are r²SCAN's own gap and band edges above, and the energy by which the perfect crystal traps a carrier, which therefore compares only roughly with the energies here.", "At a charge of −1, it has 6 O at 1.98 to 2.38 Å, where Mg had 6 O at 1.99 to 2.25 Å. At a charge of 0, with one unpaired electron and 73% of the atoms' spin on one Cu, it has 6 O at 1.93 to 2.39 Å, where Mg had 6 O at 1.99 to 2.25 Å. At a charge of +1, with two unpaired electrons and 50% of the atoms' spin on one Cu, it has 6 O at 1.93 to 2.16 Å, where Mg had 6 O at 1.99 to 2.25 Å. At a charge of −3, it has 6 O at 1.95 to 2.30 Å, where Mg had 6 O at 1.99 to 2.25 Å, and one O atom has moved 1.4 Å off its site.", "By these energies the crystal can't form from O₂ at 1000 K and 1 bar (−1.10 eV for O), so the growth that needs the least of that gas is taken, whether or not it is the best.", "At a charge of −1 the defect can capture a hole from the valence-band top, which frees 4.24 eV. The atoms then move, by 1.8 amu^½ Å in mass-weighted distance, and give 0.71 eV to phonons, so the emission peaks at 3.53 eV. Of that relaxation, 0.41 eV is the correction for the cell's size, mostly for the ions' polarisation beyond it. The motion and its forces are only those within the cell. By the forces that set off that motion, the phonons' mean energy is 75 meV, and so the Huang–Rhys factor is 9.5. That makes the band 0.54 eV wide at half its height in the cold, and 0.57 eV at 300 K. The two states' parabolas cross 4.4 eV up, which is the classical barrier to capture without light. Any error in HSE06's gap passes into these energies. Stiff modes rule the phonons' mean energy, so the Huang–Rhys factor is a lower bound. This isn't the light of a transition within Cu's own d or f shells, which wasn't calculated. The hole is taken from its band's edge, though by this method it first traps itself in this crystal, by 0.91 eV, which would lower the zero-phonon line by as much. In our tests in GaN, this method's emission peaks were 0.15 to 0.9 eV too low.", "Where this defect's charge is −2 or −3, an atom has left its site, or a carrier lies some way off, so the defect has no clear centre. The size correction's point charge is then put at whichever of several places, among the defect's parts, makes the correction largest. One point charge describes so extended a defect only roughly, so those energies and their levels are less sure.", "At a charge of −3, but for the move of the conduction-band bottom to HSE06's, electrons are bound hardly more deeply than in the perfect crystal, if at all, and may lie on the host. So that charge isn't counted. Whether a charge more negative than −1 is stable isn't known, since that turns on an energy that this method can't give.", "These numbers aren't settled, and are only for information. With the Fermi level at the valence-band top, the formation energy came out at 9.76 eV at a charge of −2 and 14.82 eV at −3. Counted from the valence-band top, the runs put the level (−1/−3) at 5.17 eV.", "With the Fermi level less than 0.99 eV above the valence-band top, or less than 1.15 eV below the conduction-band bottom, its energy is below zero, so it would form until it had pushed the Fermi level back.", "By this method, the last electron at a charge of −1 is bound hardly more deeply, if at all, than one that traps itself in the perfect crystal, which gains 1.25 eV with its self-interaction avoided. So it may belong or pass to the host, and that charge may not be stable. Each charge's spin was chosen at a k-point that splits degenerate levels, and in PBEsol unless another came close there, so a higher one may be the true one. Only the nearest neighbours are listed, so longer bonds may be left out. HSE06 often makes so wide a gap too narrow, by a few tenths of an eV or, in the widest, by over 2 eV, so levels may lie further from one edge or both than is given, and one just inside the true gap may be missed. The edges' error also passes into the formation energies of charged states, and of those with a shallow or localised carrier.", "Another form of this crystal is 2 meV per atom lower, so this one may be unstable to a distortion that this supercell can't hold."]}, "run_times": {"this_property": ["Our DFT code, r²SCAN single point (24 atoms, 36 k-points): 13 s on 4 vCPUs (AMD EPYC).", "Our DFT code, HSE06 single point with band energies (24 atoms, 16 k-points, bands at 2 k-points): 80 s on 16 vCPUs (AMD EPYC).", "Our DFT code, r²SCAN single point with band energies (24 atoms, 90 k-points, bands at 4 k-points): 21 s on 4 vCPUs (AMD EPYC).", "Our DFT code, r²SCAN DFPT Γ-point phonons, permittivity and Born charges with their ground state (24 atoms, 36 k-points, further k-points of its own for the field's response): 57 s on 16 vCPUs (AMD EPYC).", "pydefect, finite-size charge corrections, 21 runs: 2 to 4 s each on 4 vCPUs (AMD EPYC), summing to 66 s.", "Our DFT code, r²SCAN single point, 6 runs (96 atoms, 1 k-point): from 46 s to 2.5 min (spin-polarised, charged cell) on 4 vCPUs (Intel Xeon), summing to 9.4 min.", "Its runs, timed or not, include those on the perfect crystal, and any on an element, but not those behind its hull of competing phases."]}}